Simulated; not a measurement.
{"subject": "AlSb with C on 6.25% of the Sb sites (1.1×10²¹ cm⁻³)", "series": ["Dopants on 6.25% of the Sb sites of AlSb (1.1×10²¹ cm⁻³)", "C on Sb in AlSb"], "host": {"name": "AlSb", "space_group": "F-43m", "conventional_vectors_ang": {"a": [6.158, 0.0, 0.0], "b": [0.0, 0.0, 6.158], "c": [0.0, -6.158, 0.0]}, "about": "Its lattice was relaxed beforehand in our DFT code, with r²SCAN+rVV10.", "conduction_edge_at": "0.88 of the way from Γ to X", "valence_edge_at": "Γ"}, "cell": {"about": "One neutral dopant in a periodic cell with the undoped lattice, so the dopants form an ordered array, all of them substitutional, with no pairs, clusters or compensating defects. It doesn't show whether so much can be dissolved, or how much of it would be active in a real sample. In particular, one neutral dopant can't form a negative DX centre by taking another's electron.", "formula": "Al16Sb15C", "nearest_dopants_apart_ang": 10.7, "vectors_ang": [[-6.158, 6.158, 6.158], [6.158, -6.158, 6.158], [6.158, 6.158, -6.158]]}, "structure": {"method": "r²SCAN in VASP 6.6.1 (our patched build), on a k-mesh of 3×3×3, through Γ, with our own optimiser. PBEsol first relaxed 6 starts with no symmetry in a cell of 64 atoms: the dopant on its site, with its neighbours moved out or in, with a bond broken in either of two ways, and shaken. r²SCAN then relaxed the lowest few there, each with the symmetry that it nearly had, and the best once more with no symmetry and a bond stretched. The lowest, and up to three others that might be lower at this concentration, were then relaxed in this cell. A form with less symmetry is taken only if it's lower by about 0.03 eV. In r²SCAN, a dopant whose valence differs from the replaced atom's began with a moment, and unless one is given lost it, or was lower without it. A hybrid's own relaxation, which wasn't run, might trap a carrier that this leaves free.", "site": "Sb site, beside 4 Al", "point_group": "-43m", "keeps_the_site's_symmetry": true, "dopant's_move_ang": 0.0, "bonds_ang": ["Al 2.048", "Al 2.048", "Al 2.048", "Al 2.048"], "the_replaced_atom's_bonds_ang": ["Al 2.667", "Al 2.667", "Al 2.667", "Al 2.667"], "atoms_near_the_dopant_ang": ["C 0.000 0.000 0.000", "Al -1.182 1.182 1.182", "Al -1.182 -1.182 -1.182", "Al 1.182 1.182 -1.182", "Al 1.182 -1.182 1.182"]}, "lattice_strain": {"method": "r²SCAN in VASP 6.6.1 (our patched build): the doped cell's stress, less the undoped cell's and corrected for the plane waves' cutoff and the forces left on its atoms, over the host's stiffness. This is the strain that would free the cell, to first order, averaged over the dopant's orientations. It includes the free carriers' own effect. The bands below are at the undoped lattice, and the gap's further change is the undoped host's under this strain, in r²SCAN.", "known_error": "Against measured lattices, for 17 dopants in Si, Ge, diamond, GaAs, GaSb and two oxides, the median error in the strain over the dopants' density was 0.25 Å³, or 9%, with every sign right, which passed our check. In those oxides, Nb's in SrTiO₃ was 1% too large, and Sn's in In₂O₃ 37% too small. It has no layered host.", "mean_linear_strain_percent": -1.762, "linear_strain_over_the_dopants'_density_ang3": -16.46, "gap's_further_change_eV": -0.073}, "bands": {"method": "Each method is a self-consistent run in VASP 6.6.1 (our patched build) on the structure above, with a Gaussian smearing of 0.08 eV and no spin–orbit coupling. Our own script unfolds its orbitals by projecting them on the host's Bloch states. A doped cell's band edge is where most of the weight of the host's edge state has gone, so the dopant's own states may lie in the gap beyond it. Where the dopant splits degenerate states, an edge or valley is the mean of those that fold onto one k-point of the cell. Changes are from the same cell with no dopant, and an edge's own shift is against the mean potential at the cores of the host's atoms beyond the dopant's neighbours. A share on an atom is that of the weight within all the atoms' spheres. Carriers count as free where over half of their orbital (or 35%, if that gives a whole number of them) lies on the host's few states nearest the edge, or nearly all on its nearest dozen, and the edge itself holds some. Two filled orbitals that share one such state evenly count as one. The plane waves reach 430 eV, with the PAW files Al_GW, C_GW and Sb_GW. The undoped host's Fermi surface for that many carriers comes from fine k-meshes of its primitive cell, in the same method, at 0 K, and gives the rigid bands' values. The unfolded band's shift and slope at 4 pairs of k-points then give the values with the dopant, and those with the same carriers in a uniform background in its place. Those points lie away from the array's Bragg planes, on HSE06's surface for the nearest of 0.5, 1, 2 or 3 carriers in the cell. An ordered array also slows an orbital just by mixing in the host's states that it folds nearby, as a random alloy wouldn't. So the slope is divided by that which the same mixture of up to 14 of the nearest would have in the rigid bands. The Fermi level and the edges keep the array's repulsion between those states, except among nearly level ones, whose mean is taken. The optical mass is ne²/ε₀ωp², with ωp unscreened, so a measured plasma edge lies lower by about √ε∞. It has no enhancement by phonons. None of these functionals has the carriers' dynamical screening, which narrows a real doped crystal's gap, and only the hybrid has part of their exchange. The array folds host states near the valence edge onto each other, and the dopant's self-consistent potential mixes them. The scattering potential is the root-mean-square matrix element between those that first become nearly level, about 0.22 eV from the edge and 0.72 Å⁻¹ apart, times the cell's volume. Where a second band is nearly level at the same wavevector, the mean includes the element with it too, which may be zero by symmetry. In the Born approximation the rate of scattering between them goes as its square. It isn't a mobility, and says nothing of scattering between other states. It's left out where the dopant mixes them strongly with further levels.", "known_error": "The masses missed our check against measured plasma energies: for 10 pairs of host and dopant, HSE06's median error was 32%, and the meta-GGAs' 19 to 34%. In HSE06, Mo in In₂O₃ got no mass, and counts as a miss. P in Ge was within 1%, Sn in In₂O₃ about 10% too light, C in GaAs 45% too heavy, and Nb in SrTiO₃ 65% too light. Two labs' masses for Al in ZnO themselves differ by a factor of 1.8. The rise of the absorption edge, or of the Fermi level over the valence edge, missed our check: for 10 donors in oxides and GaN, HSE06's was always above the measured one, by a median of 0.24 eV, or 82%, and the meta-GGAs' by 0.23 to 0.29 eV. It had the right order in 39 of the 41 pairs of one lab's samples that differ by over 0.05 eV. The gap's narrowing by carriers missed our check: for Si in β-Ga₂O₃ and Zn in GaAs, HSE06 gave only about 12% of that inferred from measurements, and the meta-GGAs about 5%. In our tests on F in ZnO and Al in Si, a cutoff of 620 eV with finer grids moved the meta-GGAs' change of gap, Fermi level and mass by at most 1%. For Al in 54 atoms of Si, a finer k-mesh moved HSE06's by 3%, 1% and under 1%. The array's shape matters. For 147 dopants in two shapes of cell, scaled to one concentration, r²SCAN's change of gap differed by a median of 0.012 eV (28% of it), and for one in ten by over 0.04 eV, or more than its own size. Between two shapes of cell, for 120 donors and acceptors in r²SCAN, the dopant's effect on the Fermi level differed by a median of 0.006 eV (2% of its depth), and for one in ten by over 0.04 eV (9%). Its effect on the mass differed by under 4% of the mass for nine in ten.", "HSE06, a screened hybrid": {"k_mesh": "2×2×2, shifted off Γ", "spin": "It was run without spin.", "outcome": "Each dopant gives 1 free hole to the host's valence band, or 1.1×10²¹ cm⁻³.", "undoped_gap_eV": 1.738, "gap_change_eV": -0.15, "conduction_edge": {"shift_eV": -0.02, "weight_kept_percent": 84, "on_the_dopant_percent": 4.0}, "valence_edge": {"shift_eV": 0.13, "weight_kept_percent": 91, "on_the_dopant_percent": 1.6}, "next_valleys": [{"band": "conduction", "at": "L", "from_the_edge_when_undoped_eV": 0.191, "change_eV": null}, {"band": "conduction", "at": "Γ", "from_the_edge_when_undoped_eV": 0.524, "change_eV": null}], "free_holes": {"with_the_dopant": {"fermi_level_below_the_valence_edge_eV": 0.215, "fermi_level_below_the_conduction_edge_eV": 1.804, "optical_mass_in_electron_masses": 0.431, "unscreened_plasma_energy_eV": 1.85}, "undoped_in_a_uniform_background": {"gap_change_eV": 0.01, "fermi_level_below_the_valence_edge_eV": 0.28, "optical_mass_in_electron_masses": 0.431, "unscreened_plasma_energy_eV": 1.85}, "undoped_with_rigid_bands": {"fermi_level_below_the_valence_edge_eV": 0.277, "optical_mass_in_electron_masses": 0.431, "unscreened_plasma_energy_eV": 1.85, "states_at_the_fermi_level_per_eV_cm3": 6.1e+21}}, "band_at_the_fermi_surface": {"slope_over_the_undoped_band's": 1.0, "at_each_pair_of_k_points": [1.01, 1.02, 0.99, 0.99], "with_only_the_seven_nearest_put_down_to_the_array": 0.99, "with_the_array's_own_slowing": 0.93, "weight_kept_percent": 79, "on_the_dopant_percent": 0.6, "mostly_in_its_shell": "p", "on_the_replaced_atom_when_undoped_percent": 5.4}, "scattering_potential_for_holes_eV_ang3": 150.0}, "r²SCAN, a meta-GGA": {"k_mesh": "6×6×6, shifted off Γ", "spin": "It was run without spin.", "outcome": "Each dopant gives 1 free hole to the host's valence band, or 1.1×10²¹ cm⁻³.", "undoped_gap_eV": 1.469, "gap_change_eV": -0.118, "conduction_edge": {"shift_eV": -0.021, "weight_kept_percent": 83, "on_the_dopant_percent": 4.3}, "valence_edge": {"shift_eV": 0.097, "weight_kept_percent": 91, "on_the_dopant_percent": 1.8}, "next_valleys": [{"band": "conduction", "at": "L", "from_the_edge_when_undoped_eV": 0.229, "change_eV": null}, {"band": "conduction", "at": "Γ", "from_the_edge_when_undoped_eV": 0.626, "change_eV": null}], "free_holes": {"with_the_dopant": {"fermi_level_below_the_valence_edge_eV": 0.212, "fermi_level_below_the_conduction_edge_eV": 1.564, "optical_mass_in_electron_masses": 0.442, "unscreened_plasma_energy_eV": 1.83}, "undoped_in_a_uniform_background": {"gap_change_eV": 0.034, "fermi_level_below_the_valence_edge_eV": 0.271, "optical_mass_in_electron_masses": 0.44, "unscreened_plasma_energy_eV": 1.83}, "undoped_with_rigid_bands": {"fermi_level_below_the_valence_edge_eV": 0.272, "optical_mass_in_electron_masses": 0.437, "unscreened_plasma_energy_eV": 1.84, "states_at_the_fermi_level_per_eV_cm3": 6.2e+21}, "rigid_bands'_change_with_spin_orbit_coupling": {"fermi_level's_depth_eV": 0.159, "optical_mass_percent": 29}}, "band_at_the_fermi_surface": {"slope_over_the_undoped_band's": 0.99, "at_each_pair_of_k_points": [1.0, 1.01, 0.97, 0.98], "with_only_the_seven_nearest_put_down_to_the_array": 0.98, "with_the_array's_own_slowing": 0.92, "weight_kept_percent": 79, "on_the_dopant_percent": 0.7, "mostly_in_its_shell": "p", "on_the_replaced_atom_when_undoped_percent": 5.4}, "scattering_potential_for_holes_eV_ang3": 140.0}, "TASK, a meta-GGA made for band gaps": {"k_mesh": "6×6×6, shifted off Γ", "spin": "It was run without spin.", "outcome": "Each dopant gives 1 free hole to the host's valence band, or 1.1×10²¹ cm⁻³.", "undoped_gap_eV": 2.083, "gap_change_eV": -0.167, "conduction_edge": {"shift_eV": -0.053, "weight_kept_percent": 81, "on_the_dopant_percent": 2.7, "split_between": [{"shift_eV": -0.053, "weight_percent": 80}, {"shift_eV": 0.49, "weight_percent": 9}]}, "valence_edge": {"shift_eV": 0.114, "weight_kept_percent": 91, "on_the_dopant_percent": 1.6}, "next_valleys": [{"band": "conduction", "at": "L", "from_the_edge_when_undoped_eV": 0.373, "change_eV": null}, {"band": "conduction", "at": "Γ", "from_the_edge_when_undoped_eV": 0.956, "change_eV": null}], "free_holes": {"with_the_dopant": {"fermi_level_below_the_valence_edge_eV": 0.221, "fermi_level_below_the_conduction_edge_eV": 2.136, "optical_mass_in_electron_masses": 0.434, "unscreened_plasma_energy_eV": 1.84}, "undoped_in_a_uniform_background": {"gap_change_eV": 0.039, "fermi_level_below_the_valence_edge_eV": 0.283, "optical_mass_in_electron_masses": 0.432, "unscreened_plasma_energy_eV": 1.85}, "undoped_with_rigid_bands": {"fermi_level_below_the_valence_edge_eV": 0.283, "optical_mass_in_electron_masses": 0.43, "unscreened_plasma_energy_eV": 1.85, "states_at_the_fermi_level_per_eV_cm3": 5.9e+21}}, "band_at_the_fermi_surface": {"slope_over_the_undoped_band's": 0.99, "at_each_pair_of_k_points": [0.99, 1.01, 0.98, 0.98], "with_only_the_seven_nearest_put_down_to_the_array": 0.98, "with_the_array's_own_slowing": 0.92, "weight_kept_percent": 80, "on_the_dopant_percent": 0.6, "mostly_in_its_shell": "p", "on_the_replaced_atom_when_undoped_percent": 5.4}, "scattering_potential_for_holes_eV_ang3": 150.0}, "LAK, a meta-GGA made for gaps and bonding": {"k_mesh": "6×6×6, shifted off Γ", "spin": "It was run without spin.", "outcome": "Each dopant gives 1 free hole to the host's valence band, or 1.1×10²¹ cm⁻³.", "undoped_gap_eV": 1.645, "gap_change_eV": -0.093, "conduction_edge": {"shift_eV": 0.014, "weight_kept_percent": 87, "on_the_dopant_percent": 4.6, "split_between": [{"shift_eV": -0.001, "weight_percent": 78}, {"shift_eV": 0.146, "weight_percent": 9}]}, "valence_edge": {"shift_eV": 0.107, "weight_kept_percent": 91, "on_the_dopant_percent": 1.8}, "next_valleys": [{"band": "conduction", "at": "L", "from_the_edge_when_undoped_eV": 0.216, "change_eV": null}, {"band": "conduction", "at": "Γ", "from_the_edge_when_undoped_eV": 0.705, "change_eV": null}], "free_holes": {"with_the_dopant": {"fermi_level_below_the_valence_edge_eV": 0.221, "fermi_level_below_the_conduction_edge_eV": 1.773, "optical_mass_in_electron_masses": 0.447, "unscreened_plasma_energy_eV": 1.82}, "undoped_in_a_uniform_background": {"gap_change_eV": 0.028, "fermi_level_below_the_valence_edge_eV": 0.28, "optical_mass_in_electron_masses": 0.443, "unscreened_plasma_energy_eV": 1.83}, "undoped_with_rigid_bands": {"fermi_level_below_the_valence_edge_eV": 0.281, "optical_mass_in_electron_masses": 0.44, "unscreened_plasma_energy_eV": 1.83, "states_at_the_fermi_level_per_eV_cm3": 6.1e+21}}, "band_at_the_fermi_surface": {"slope_over_the_undoped_band's": 0.98, "at_each_pair_of_k_points": [0.99, 1.0, 0.97, 0.98], "with_only_the_seven_nearest_put_down_to_the_array": 0.98, "with_the_array's_own_slowing": 0.92, "weight_kept_percent": 80, "on_the_dopant_percent": 0.7, "mostly_in_its_shell": "p", "on_the_replaced_atom_when_undoped_percent": 5.3}, "scattering_potential_for_holes_eV_ang3": 140.0}, "agreement": "The methods agree on the number of free carriers. At the undoped lattice the gap narrows in HSE06, r²SCAN, TASK and LAK. Against the rigid bands', the optical mass changes by no more than 8% in HSE06, r²SCAN, TASK and LAK."}, "run_times": ["PBEsol relaxation of a doped cell in VASP, 6 runs (64 atoms): 345 to 764 s each on 8 vCPUs (AMD EPYC).", "r²SCAN relaxation of a doped cell in VASP, 2 runs (64 atoms): 596 to 1,555 s each on 32 vCPUs (AMD EPYC, Intel Xeon).", "r²SCAN relaxation of a doped cell in VASP (32 atoms): 489 s on 8 vCPUs (AMD EPYC).", "r²SCAN bands of the doped cell in VASP (32 atoms): 502 s on 16 vCPUs (AMD EPYC).", "r²SCAN stress of the doped cell in VASP (32 atoms): 898 s on 8 vCPUs (AMD EPYC).", "r²SCAN stress of the undoped cell in VASP (32 atoms): 386 s on 16 vCPUs (AMD EPYC).", "r²SCAN bands of the undoped cell in VASP (32 atoms): 261 s on 32 vCPUs (AMD EPYC).", "r²SCAN bands of the undoped cell with carriers in a uniform background in VASP (32 atoms): 324 s on 32 vCPUs (AMD EPYC).", "TASK bands of the doped cell in VASP (32 atoms): 440 s on 16 vCPUs (AMD EPYC).", "TASK bands of the undoped cell in VASP (32 atoms): 293 s on 32 vCPUs (Intel Xeon).", "TASK bands of the undoped cell with carriers in a uniform background in VASP (32 atoms): 271 s on 32 vCPUs (AMD EPYC).", "LAK bands of the doped cell in VASP (32 atoms): 559 s on 16 vCPUs (AMD EPYC).", "LAK bands of the undoped cell in VASP (32 atoms): 256 s on 32 vCPUs (Intel Xeon).", "LAK bands of the undoped cell with carriers in a uniform background in VASP (32 atoms): 285 s on 32 vCPUs (AMD EPYC).", "HSE06 bands of the doped cell in VASP (32 atoms): 635 s on 32 vCPUs (Intel Xeon).", "HSE06 bands of the undoped cell in VASP (32 atoms): 535 s on 32 vCPUs (AMD EPYC).", "HSE06 bands of the undoped cell with carriers in a uniform background in VASP (32 atoms): 494 s on 32 vCPUs (AMD EPYC)."]}